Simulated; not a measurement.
{"formula": "CaIn2GaSn", "space_group": "Cmcm", "property": "relaxed structure and formation energy", "method": {"name": "r²SCAN", "program": "dft", "known_error": "On alloys and other crystals with few anions or none in our tests, it missed measured formation enthalpies by 0.05 eV per atom and volumes by 1.5% on average. Its competing phases and elements may have used any of our builds. Put on one zero, their energies agreed within 0.13 meV per atom in nine of ten, but about one magnetic run in fifty ended in another state."}, "notes": ["The values with spin–orbit coupling rest on a further run, with no atom moved. All the others leave it out.", "The hull is built from a list of measured and predicted phases of these elements, in the same method. Most of those were relaxed by a learned potential and then loosely by DFT, which in a few left the potential's cell as it was.", "The states at the Fermi level are averaged over about 0.1 eV.", "Our list of phases has no other structure of this formula, so none was compared.", "r²SCAN puts grey tin, the reference for Sn, about 0.1 eV per atom too far below white tin, the metal (against the real difference in Mehl et al., arXiv:2010.07168). So a metal's formation energy can be about 0.1 eV too high for each Sn atom, as our fit to measured intermetallics also finds, with a wide scatter. That changes its energy above the hull only where elemental Sn is a competing phase."], "values": {"formation_energy_eV_per_atom": -0.267, "energy_above_hull_meV_per_atom": 106, "cohesive_energy_eV_per_atom": 2.86, "band_gap_eV": 0.0, "states_at_fermi_level_per_eV_per_atom": 0.4, "unenhanced_sommerfeld_coefficient_mJ_per_K2_per_mol_of_atoms": 0.95, "density_g_per_cm3": 6.14, "volume_Å3_per_atom": 24.77, "magnetic_order": "none", "formation_energy_with_spin_orbit_eV_per_atom": -0.269, "band_gap_with_spin_orbit_eV": 0.0, "states_at_fermi_level_with_spin_orbit_per_eV_per_atom": 0.4, "dimensions_of_bonding": 3, "is_polar": false, "nearest_neighbours_Å": {"In–In": 2.95, "In–Sn": 3.14, "Ca–Ga": 3.2}, "neighbours": {"Ca": "3 Ga (2 at 3.20 and 1 at 3.26 Å), 4 Sn at 3.30 Å and 6 In (4 at 3.35 and 2 at 3.61 Å)", "In": "4 In (2 at 2.95, 1 at 3.11 and 1 at 3.28 Å), 1 Sn at 3.14 Å, 3 Ga (2 at 3.22 and 1 at 3.48 Å) and 3 Ca (2 at 3.35 and 1 at 3.61 Å)", "Ga": "3 Ca (2 at 3.20 and 1 at 3.26 Å), 6 In (4 at 3.22 and 2 at 3.48 Å) and 4 Sn at 3.39 Å", "Sn": "2 In at 3.14 Å, 2 Sn at 3.19 Å, 4 Ca at 3.30 Å and 4 Ga at 3.39 Å [cuboctahedron]"}, "lowest_mixture_of_other_formulas": [{"formula": "CaIn2", "space_group": "P6_3/mmc", "share_of_atoms": 0.45, "formation_energy_eV_per_atom": -0.594, "structure_is_from": "the Materials Project"}, {"formula": "CaGa4", "space_group": "I4/mmm", "share_of_atoms": 0.25, "formation_energy_eV_per_atom": -0.422, "structure_is_from": "the Materials Project"}, {"formula": "Sn", "share_of_atoms": 0.2}, {"formula": "In", "share_of_atoms": 0.1}], "energy_above_that_mixture_meV_per_atom": 106}, "structure": {"cell": {"a": 4.885, "b": 15.868, "c": 6.39}, "sites": [["Ca", "4c", 0, 0.4032, 0.25], ["In", "8f", 0, 0.1979, 0.0069], ["Ga", "4c", 0, 0.6088, 0.25], ["Sn", "4a", 0, 0, 0]], "relaxed_in": "r²SCAN", "before_relaxation": {"source": "a calculated one from the Alexandria database", "space_group": "Cmcm", "cell": {"a": 5.18, "b": 15.566, "c": 6.338}, "sites": [["Ca", "4c", 0, 0.4081, 0.25], ["In", "8f", 0, 0.1996, 0.0028], ["Ga", "4c", 0, 0.6174, 0.25], ["Sn", "4a", 0, 0, 0]]}}, "notes_on_the_results": {"notes": ["DFT reaches this structure both by itself and after a learned potential has taken the relaxation's first steps. No distortion of lower symmetry was looked for, except any that an order of spins or orbitals brings, so the crystal may be unstable against one.", "The formation energy is relative to fcc Ca, tetragonal In, α-Ga and grey Sn.", "No moments survive from a start with parallel spins."]}, "run_times": {"relaxation_and_ground_state": ["The learned potential PET-MAD, first guess at the structure, which DFT may not use (10 atoms): 14 s on 4 vCPUs (Intel Xeon).", "r²SCAN single point, 5 runs (10 atoms): from 18 s (144 k-points, light settings) to 38 s (420 k-points) on 4 vCPUs (Intel Xeon), summing to 2.1 min.", "r²SCAN relaxation, 2 runs (10 atoms): 8 s (162 k-points, 6 steps) and 10 s (144 k-points, 8 steps) on 16 vCPUs (AMD EPYC).", "r²SCAN relaxation (10 atoms, 72 k-points, 4 steps): 35 s on 4 vCPUs (Intel Xeon).", "r²SCAN single point with band energies (10 atoms, 200 k-points, bands at 168 k-points): 14 s on 16 vCPUs (AMD EPYC).", "r²SCAN single point with density of states (10 atoms, 72 k-points, 576-point k-mesh for the density of states): 7 s on 16 vCPUs (AMD EPYC).", "r²SCAN+SOC single point with density of states (10 atoms, 72 k-points, 576-point k-mesh for the density of states): 24 s on 16 vCPUs (AMD EPYC).", "Together these used 29 vCPU-minutes."]}}